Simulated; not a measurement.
{"formula": "Ti5Sb8", "space_group": "I4_122", "property": "electric field gradients and quadrupole couplings", "method": {"name": "r²SCAN", "program": "dft", "known_error": "In our tests on 74 crystals, 83 quadrupole couplings of various elements lay typically 10% from the measured ones, and within 25% four times in five, though small ones can be far off."}, "notes": ["The gradients are for atoms at rest. Vzz is the tensor's principal value of largest size. A coupling is the size of eQVzz/h, for the isotope's tabulated quadrupole moment Q (Stone, IAEA, INDC(NDS)-0833, 2021). A site's number counts its element's sites in the structure's order.", "Spin–orbit coupling is left out, which can move the gradients at and beside Sb. In our tests it moved some heavy elements' by next to nothing, and Bi's in Bi₂Se₃ by over half."], "caution": "Some of these results are doubtful; see the notes after them.", "structure": {"cell": {"a": 6.51, "c": 26.373}, "sites": [["Ti", "4a", 0, 0, 0], ["Ti", "8c", 0, 0, 0.2037], ["Ti", "8c", 0, 0, 0.4017], ["Sb", "8d", 0.3282, 0.3282, 0], ["Sb", "8f", 0.1595, 0.25, 0.125], ["Sb", "16g", 0.1594, 0.7022, 0.9384]], "relaxed_in": "r²SCAN", "starting_structure": "a calculated one from the Open Quantum Materials Database"}, "values": {"sites": {"Ti1": {"Vzz_1e21_V_per_m2": -2.68, "asymmetry": 0.23, "isotope": "49Ti", "quadrupole_coupling_size_MHz": 16.0, "highest_NQR_line_MHz": 3.42}, "Ti2": {"Vzz_1e21_V_per_m2": -2.63, "asymmetry": 0.08, "isotope": "49Ti", "quadrupole_coupling_size_MHz": 15.7, "highest_NQR_line_MHz": 3.36}, "Ti3": {"Vzz_1e21_V_per_m2": -1.1, "asymmetry": 0.33, "isotope": "49Ti", "quadrupole_coupling_size_MHz": 6.6, "highest_NQR_line_MHz": 1.4}, "Sb1": {"Vzz_1e21_V_per_m2": -25.6, "asymmetry": 0.67, "Vzz_axis": "at 19° to its shortest bond (to Ti)", "isotope": "121Sb", "quadrupole_coupling_size_MHz": 336, "highest_NQR_line_MHz": 94.0}, "Sb2": {"Vzz_1e21_V_per_m2": 42.8, "asymmetry": 0.05, "Vzz_axis": "at 78° to its shortest bond (to Ti)", "isotope": "121Sb", "quadrupole_coupling_size_MHz": 561, "highest_NQR_line_MHz": 168}, "Sb3": {"Vzz_1e21_V_per_m2": 30.2, "asymmetry": 0.65, "Vzz_axis": "at 86° to its shortest bond (to Ti)", "isotope": "121Sb", "quadrupole_coupling_size_MHz": 396, "highest_NQR_line_MHz": 111}}}, "ground_state": {"method": "r²SCAN", "program": "dft", "energy_above_hull_meV_per_atom": 19, "magnetic_order": "none"}, "notes_on_the_results": {"notes": ["By Löwdin's projections, Sb1's p orbital along the axis of Vzz holds 1.29 electrons, and the two across it 1.11 each on average; Sb2's p orbital along the axis of Vzz holds 0.93 electrons, and the two across it 1.28 each on average; Sb3's p orbital along the axis of Vzz holds 1.01 electrons, and the two across it 1.26 each on average. These counts move charge from anions to cations, so they compare only between sites with like neighbours, and to about 0.03 electron. In our tests such counts followed large changes of a gradient, but not always those of about 10%.", "At Ti1, Ti2 and Ti3, a coarser mesh of k-points may change the gradient by up to a quarter, or by 0.04 × 10²¹ V/m² where it is small."]}, "run_times": {"this_property": ["r²SCAN single point with electric field gradients, 2 runs (26 atoms): 35 s (100 k-points) and 61 s (243 k-points) on 16 vCPUs (Intel Xeon).", "r²SCAN single point (26 atoms, 243 k-points): 65 s on 16 vCPUs (Intel Xeon).", "Together these used 43 vCPU-minutes."]}}